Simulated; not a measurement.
{"formula": "ScTiAl6", "space_group": "P4/mmm", "property": "optical response and colour of a metal", "method": {"name": "r²SCAN", "program": "dft", "known_error": "In our tests on 21 metals, its reflectance near 633 nm missed the measured one by 4 percentage points in the median, but by 19 to 28 in copper, TiN and AuAl₂, and in an earlier test by 38 in VN."}, "notes": ["The spectrum is that of independent particles, without local fields or spin–orbit coupling. The free electrons' damping isn't calculated, but taken as 0.1 eV. The transitions between bands are smeared by 0.1 eV, and their lifetimes, which would smooth peaks and dips, are left out.", "A reflectance is a flat surface's at normal incidence, and the colour is that of its mirror reflection in daylight. They and ε are means over polarisations. The film is free-standing and has that mean ε, and the sunlight is AM1.5G. The sphere is far smaller than the wavelength, and a value for a range is a mean over photon energy.", "The lowest plasmon is taken as the first energy at which ε₁ rises through zero with an ε₂ under 2, or under 5 if that zero is sharp. The strongest peak of energy loss can lie far higher. Over 8 eV ε₁ often grazes zero, so the plasmon can be many eV wide, and another zero could have counted. Its energy hasn't been tested against measurement."], "structure": {"cell": {"a": 4.022, "c": 8.037}, "sites": [["Sc", "1a", 0, 0, 0], ["Ti", "1b", 0, 0, 0.5], ["Al", "1c", 0.5, 0.5, 0], ["Al", "1d", 0.5, 0.5, 0.5], ["Al", "4i", 0, 0.5, 0.2565]], "relaxed_in": "r²SCAN", "starting_structure": "a calculated one from the Alexandria database"}, "values": {"unscreened_plasma_energy_of_free_electrons_eV": 5.21, "polarisation_of_plasmon_and_onset": "none, as they are those of the mean ε", "lowest_plasmon_eV": 16.1, "interband_onset_eV": null, "reflectance_percent": {"450 nm": 55, "550 nm": 57, "633 nm": 53, "650 nm": 52}, "permittivity_at_633_nm": {"ε1": 9.7, "ε2": 25}, "interband_ε2": {"0.5 eV": 57, "0.75 eV": 34, "1 eV": 19, "1.25 eV": 14, "1.5 eV": 15, "2 eV": 25, "3 eV": 18, "5 eV": 14}, "colour_CIELAB": {"L*": 80, "a*": -3, "b*": 1, "C*": 3}, "sunlight_absorbed_by_an_opaque_piece_percent": 41, "daylight_through_a_10_nm_film_percent": 17, "width_of_hyperbolic_range_eV": 0.0, "absorption_of_a_small_sphere_in_water_um2_per_um3": {"400 to 700 nm": 12, "700 to 1350 nm": 6.8}, "mean_interband_ε2_from_800_to_2500_nm": 25}, "ground_state": {"method": "r²SCAN", "program": "dft", "energy_above_hull_meV_per_atom": 16, "magnetic_order": "none"}, "notes_on_the_results": {"notes": ["The mean ε₁ first rises through zero at 1.39 eV, but with an ε₂ of 15 that is too damped to count as a plasmon. The lowest zero that is sharp, or has little loss, is the plasmon at 16.10 eV.", "Up to 8 eV, the mean ε₂ of the transitions between bands has a local peak of 27 at 2.2 eV. It is already over 1 at 0.3 eV, the lowest energy that is looked at, so no onset is given. A clear window, in which it stays under 1 just above the plasmon, is looked for only where the plasmon lies under 5 eV.", "Between 0.5 and 5 eV, a small sphere of it in water absorbs with its most prominent peak at 1.35 eV, where its cross-section for each volume is 9.6 μm² per μm³ and ε is −1.7 + 14i for the polarisation that absorbs most. By 5 eV that cross-section has risen further, to 38. The sphere's plasmon needs ε₁ near −3.5 and a small ε₂.", "From 3.36 eV to 3.69 eV, ε₁ is negative for one polarisation and positive for another, and that is the widest of several such stretches. But to count as hyperbolic it has to be larger in size than ε₂ in both, and no such range is 0.05 eV wide. Within that stretch it comes nearest at 3.56 eV, where ε is −1.6 + 14i across c and 1.4 + 16i along c."]}, "run_times": {"this_property": ["r²SCAN single point with independent-particle optics (8 atoms, 486 k-points, 72 bands, k·p interpolation between the k-points): 46 s on 4 vCPUs (AMD EPYC)."]}}